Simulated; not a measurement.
{"formula": "V6Mo2Mn", "space_group": "C2/m", "property": "electric field gradients and quadrupole couplings", "method": {"name": "r²SCAN", "program": "dft", "known_error": "In our tests on 74 crystals, none a known magnet or with a U, 83 quadrupole couplings lay typically 10% from the measured ones, but small ones can be far off, and in four salts with nearly degenerate d orbitals Fe's Mössbauer splittings were mostly 1.6 to 3 times too large."}, "notes": ["The gradients are for atoms at rest. Vzz is the tensor's principal value of largest size. A coupling is the size of eQVzz/h, for the isotope's tabulated quadrupole moment Q (Stone, IAEA, INDC(NDS)-0833, 2021). A site's number counts its element's sites in the structure's order.", "The gradients are those of the magnetic state, whose order, uneven filling of the orbitals or slight distortion can give a site a gradient or an asymmetry that the structure's symmetry forbids. Where it makes a site's atoms differ, the largest is given. An NQR line leaves out the hyperfine field of that order, which would split it.", "The remaining notes are on the crystal's structure and ground state.", "r²SCAN can give a metal moments that are too large, or that the real one lacks, and can choose the wrong order."], "caution": "Some of these results are doubtful; see the notes after them.", "structure": {"cell": {"a": 8.822, "b": 4.327, "c": 7.725, "beta": 124.45}, "sites": [["V", "4i", 0.0042, 0, 0.6705], ["V", "4i", 0.331, 0, 0.1077], ["V", "4i", 0.3361, 0, 0.4476], ["Mo", "4i", 0.3322, 0, 0.7747], ["Mn", "2a", 0, 0, 0]], "relaxed_in": "r²SCAN", "starting_structure": "a calculated one from the Alexandria database"}, "values": {"sites": {"V1": {"Vzz_1e21_V_per_m2": -0.15, "asymmetry": 0.72, "Vzz_axis": "at 58° to its shortest bond (to Mo)", "isotope": "51V", "quadrupole_coupling_size_MHz": 0.189, "highest_NQR_line_MHz": 0.038}, "V2": {"Vzz_1e21_V_per_m2": -1.0, "asymmetry": 0.54, "Vzz_axis": "at 58° to its shortest bond (to Mn)", "isotope": "51V", "quadrupole_coupling_size_MHz": 1.26, "highest_NQR_line_MHz": 0.262}, "V3": {"Vzz_1e21_V_per_m2": 0.98, "asymmetry": 0.99, "isotope": "51V", "quadrupole_coupling_size_MHz": 1.24, "highest_NQR_line_MHz": 0.237}, "Mo": {"Vzz_1e21_V_per_m2": -3.81, "asymmetry": 0.77, "isotope": "95Mo", "quadrupole_coupling_size_MHz": 2.03, "highest_NQR_line_MHz": 0.557}, "Mn": {"Vzz_1e21_V_per_m2": 0.59, "asymmetry": 0.02, "isotope": "55Mn", "quadrupole_coupling_size_MHz": 4.68, "highest_NQR_line_MHz": 1.4}}}, "ground_state": {"method": "r²SCAN", "program": "dft", "energy_above_hull_meV_per_atom": 62, "magnetic_order": "antiferromagnetic"}, "notes_on_the_results": {"notes": ["At V1, a coarser mesh of k-points changes the gradient by 24%.", "By Löwdin's projections, V1's d orbitals hold 3.97 electrons, and dxy + dx²−y² − (dxz + dyz)/2 − dz² is +0.01, with z along the axis of Vzz; V2's d orbitals hold 3.99 electrons, and dxy + dx²−y² − (dxz + dyz)/2 − dz² is 0.00, with z along the axis of Vzz; V3's d orbitals hold 4.00 electrons, and dxy + dx²−y² − (dxz + dyz)/2 − dz² is −0.01, with z along the axis of Vzz. These counts move charge from anions to cations, so they compare only between sites with like neighbours, and to about 0.03 electron. A positive imbalance makes Vzz more positive, but uneven p orbitals, which aren't counted, often outweigh it.", "At Mo and Mn, a coarser mesh of k-points may change the gradient by up to a quarter, or by 0.04 × 10²¹ V/m² where it is small.", "Where the asymmetry is near 1, Vzz's sign and axis say little."]}, "run_times": {"this_property": ["r²SCAN single point with electric field gradients, 2 runs (18 atoms, spin-polarised): 86 s (384 k-points) and 2.7 min (768 k-points) on 16 vCPUs (AMD EPYC).", "r²SCAN single point (18 atoms, 384 k-points, spin-polarised): 1.8 min on 16 vCPUs (AMD EPYC).", "Together these used 95 vCPU-minutes."]}}